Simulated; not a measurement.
{"formula": "ScCrAsO6", "space_group": "P4_2nm", "property": "infrared spectrum", "method": {"name": "r²SCAN+U (U = 1 eV on Cr), from the harmonic vibrations at Γ and the Born charges, with those charges from Berry phases, and with the electronic permittivity in HSE06", "program": "dft", "known_error": "In our tests of r²SCAN on 200 measured infrared and Raman lines of 41 crystals, half of the frequencies were within 1.6% and nine in ten within 7%, soft ones worst, but no intensity was compared with a measurement; none of those tests was on a magnet."}, "notes": ["In our tests HSE06's electronic permittivity was 5% below the measured one in MnO, and 7 to 25% below PBEsol+U's in four oxides.", "By symmetry, the optical modes are 3B1 + 9B2, seen in Raman spectra alone; 8A1 + 14E, seen in both Raman and infrared spectra; and 3A2, seen in neither.", "Only a few kinds of bond are examined in naming a mode's motion, so it may also stretch others.", "The lines are at their harmonic, transverse frequencies, and a negative one is imaginary. Stability away from Γ wasn't calculated. Intensities are areas, averaged over directions and for a mole of the formula as it's written. A relative one has the largest as 100, and is null where symmetry forbids the line. Brackets give the direction of the field that is absorbed. Only the main shares of the kinetic energy are given.", "The remaining notes are on the crystal's structure and ground state.", "r²SCAN+U can choose the wrong magnetic order, or give one to a crystal that really has none."], "caution": "Some of these results are doubtful; see the notes after them.", "structure": {"cell": {"a": 4.52, "c": 8.909}, "sites": [["Sc", "2a", 0, 0, 0], ["Cr", "2a", 0, 0, 0.3289], ["As", "2a", 0, 0, 0.6628], ["O", "4c", 0.1802, 0.1802, 0.5027], ["O", "4c", 0.2007, 0.2007, 0.8146], ["O", "4c", 0.2135, 0.2135, 0.1725]], "relaxed_in": "r²SCAN+U (U = 1 eV on Cr)", "starting_structure": "a calculated one from the Alexandria database"}, "values": {"infrared_active_lines": 22, "strongest_line_cm-1": null, "as_calculated_for_the_unstable_structure": {"strongest_line_cm-1": 404, "its_intensity_km_per_mol": 3730, "total_intensity_km_per_mol": 14152, "highest_polar_longitudinal_frequency_cm-1": 831, "lines": [{"frequency_cm-1": -140, "symmetry": "E (⊥ c)", "relative_intensity": 8, "raman_active": true, "kinetic_energy": "O 68%, As 23%"}, {"frequency_cm-1": 130, "symmetry": "B1", "relative_intensity": null, "raman_active": true, "kinetic_energy": "O 100%"}, {"frequency_cm-1": 142, "symmetry": "E (⊥ c)", "relative_intensity": 38, "raman_active": true, "kinetic_energy": "Sc 56%, Cr 22%, O 21%"}, {"frequency_cm-1": 162, "symmetry": "E (⊥ c)", "relative_intensity": 1, "raman_active": true, "kinetic_energy": "As 48%, Cr 27%, O 19%"}, {"frequency_cm-1": 192, "symmetry": "A2", "relative_intensity": null, "raman_active": false, "kinetic_energy": "O 100%"}, {"frequency_cm-1": 194, "symmetry": "B2", "relative_intensity": null, "raman_active": true, "kinetic_energy": "As 44%, Sc 23%, Cr 21%"}, {"frequency_cm-1": 220, "symmetry": "E (⊥ c)", "relative_intensity": 94, "raman_active": true, "kinetic_energy": "O 64%, Sc 21%"}, {"frequency_cm-1": 251, "symmetry": "E (⊥ c)", "relative_intensity": 4, "raman_active": true, "kinetic_energy": "O 50%, Sc 28%"}, {"frequency_cm-1": 286, "symmetry": "A2", "relative_intensity": null, "raman_active": false, "kinetic_energy": "O 100%"}, {"frequency_cm-1": 304, "symmetry": "B2", "relative_intensity": null, "raman_active": true, "kinetic_energy": "Sc 32%, As 31%, O 28%"}, {"frequency_cm-1": 320, "symmetry": "E (⊥ c)", "relative_intensity": 13, "raman_active": true, "kinetic_energy": "Cr 48%, O 34%"}, {"frequency_cm-1": 339, "symmetry": "E (⊥ c)", "relative_intensity": 15, "raman_active": true, "kinetic_energy": "O 57%, As 28%"}, {"frequency_cm-1": 342, "symmetry": "B2", "relative_intensity": null, "raman_active": true, "kinetic_energy": "Cr 44%, O 29%, Sc 25%"}, {"frequency_cm-1": 346, "symmetry": "B1", "relative_intensity": null, "raman_active": true, "kinetic_energy": "O 100%"}, {"frequency_cm-1": 346, "symmetry": "A1 (∥ c)", "relative_intensity": 8, "raman_active": true, "kinetic_energy": "Sc 61%, As 30%"}, {"frequency_cm-1": 370, "symmetry": "E (⊥ c)", "relative_intensity": 0, "raman_active": true, "kinetic_energy": "O 66%, As 22%"}, {"frequency_cm-1": 390, "symmetry": "A1 (∥ c)", "relative_intensity": 2, "raman_active": true, "kinetic_energy": "Cr 56%, As 19%, Sc 19%"}, {"frequency_cm-1": 400, "symmetry": "E (⊥ c)", "relative_intensity": 6, "raman_active": true, "kinetic_energy": "Cr 30%, As 28%, Sc 27%"}, {"frequency_cm-1": 404, "symmetry": "A1 (∥ c)", "relative_intensity": 100, "raman_active": true, "kinetic_energy": "O 63%, As 21%, Cr 16%", "motion": "stretches Cr–O"}, {"frequency_cm-1": 448, "symmetry": "B1", "relative_intensity": null, "raman_active": true, "kinetic_energy": "O 100%"}, {"frequency_cm-1": 462, "symmetry": "E (⊥ c)", "relative_intensity": 12, "raman_active": true, "kinetic_energy": "O 97%", "motion": "stretches Cr–O"}, {"frequency_cm-1": 463, "symmetry": "A2", "relative_intensity": null, "raman_active": false, "kinetic_energy": "O 100%"}, {"frequency_cm-1": 482, "symmetry": "E (⊥ c)", "relative_intensity": 5, "raman_active": true, "kinetic_energy": "O 96%"}, {"frequency_cm-1": 506, "symmetry": "B2", "relative_intensity": null, "raman_active": true, "kinetic_energy": "O 98%", "motion": "stretches As–O and Cr–O"}, {"frequency_cm-1": 526, "symmetry": "A1 (∥ c)", "relative_intensity": 3, "raman_active": true, "kinetic_energy": "O 91%", "motion": "stretches As–O"}, {"frequency_cm-1": 527, "symmetry": "E (⊥ c)", "relative_intensity": 4, "raman_active": true, "kinetic_energy": "O 97%"}, {"frequency_cm-1": 527, "symmetry": "B2", "relative_intensity": null, "raman_active": true, "kinetic_energy": "O 91%"}, {"frequency_cm-1": 565, "symmetry": "E (⊥ c)", "relative_intensity": 2, "raman_active": true, "kinetic_energy": "O 92%", "motion": "stretches As–O"}, {"frequency_cm-1": 570, "symmetry": "A1 (∥ c)", "relative_intensity": 0, "raman_active": true, "kinetic_energy": "O 99%"}, {"frequency_cm-1": 598, "symmetry": "A1 (∥ c)", "relative_intensity": 0, "raman_active": true, "kinetic_energy": "O 99%"}, {"frequency_cm-1": 618, "symmetry": "E (⊥ c)", "relative_intensity": 65, "raman_active": true, "kinetic_energy": "O 89%", "motion": "stretches As–O"}, {"frequency_cm-1": 639, "symmetry": "B2", "relative_intensity": null, "raman_active": true, "kinetic_energy": "O 72%, As 16%"}, {"frequency_cm-1": 669, "symmetry": "B2", "relative_intensity": null, "raman_active": true, "kinetic_energy": "O 76%, Cr 19%"}, {"frequency_cm-1": 711, "symmetry": "A1 (∥ c)", "relative_intensity": 0, "raman_active": true, "kinetic_energy": "O 99%", "motion": "stretches As–O and Cr–O"}, {"frequency_cm-1": 712, "symmetry": "B2", "relative_intensity": null, "raman_active": true, "kinetic_energy": "O 96%", "motion": "stretches As–O and Cr–O"}, {"frequency_cm-1": 807, "symmetry": "A1 (∥ c)", "relative_intensity": 0, "raman_active": true, "kinetic_energy": "O 99%"}, {"frequency_cm-1": 821, "symmetry": "B2", "relative_intensity": null, "raman_active": true, "kinetic_energy": "O 99%"}]}}, "ground_state": {"method": "r²SCAN+U", "program": "dft", "energy_above_hull_meV_per_atom": 135, "magnetic_order": "ferromagnetic"}, "notes_on_the_results": {"notes": ["The second strongest line, at 220 cm⁻¹, is 94% as strong as the strongest, so a small error could make them change places. No line or strength counts as a value, since the structure is unstable.", "The Born charges, as means over directions and each element's atoms, are 4.32 for Sc, 5.44 for Cr, 6.34 for As and −2.68 for O. A line's dipole needn't follow from the mean Born charges, since their principal values run from 4.05 to 6.80 for Cr and from −5.05 to −1.24 for O.", "An imaginary frequency means that in r²SCAN+U the crystal would distort along that vibration. Moving the atoms along the vibration at 140i cm⁻¹ would lower the space group to Cm or Pc, or further, depending on how its components are combined.", "The remaining notes are on the crystal's structure and ground state.", "In our tests on oxides of tetravalent or pentavalent Cr, so narrow a gap in r²SCAN with a U was typically a quarter of HSE06's. So it may be several times too narrow, though the only one that we could set against measurement was too wide."]}, "run_times": {"this_property": ["r²SCAN+U finite-difference Γ-point phonons with their ground state (18 atoms, 192 k-points, spin-polarised): 12 min on 16 vCPUs (Intel Xeon).", "r²SCAN+U single point with Berry-phase polarisation, 22 runs (18 atoms, 320 k-points, spin-polarised): 14 s to 1.9 min each on 16 vCPUs, summing to 22 min.", "HSE06 single point (18 atoms, 75 k-points, spin-polarised): 78 s on 16 vCPUs (AMD EPYC).", "HSE06 DFPT permittivity and Born charges with their ground state (18 atoms, 75 k-points, further k-points of its own for the field's response, spin-polarised): 8.1 min on 32 vCPUs (Intel Xeon).", "Together these used 14 vCPU-hours."]}}